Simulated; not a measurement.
{"film": "amorphous In–Ga–Zn oxide (In:Ga:Zn = 2:3:1)", "defect": "one added H", "method": "Plane-wave PAW DFT in VASP 6.6.1, with the potentials In_d, Ga_d_GW, Zn, O and H, at 450 eV, in a periodic amorphous cell of about 72 metal atoms, made self-consistent at the one k-point (¼, ¼, ¼). Each run begins with a rough one in PBEsol, which in a charged cell gives a BRMIX warning, as it starts from neutral atoms. Every run is a single point at a structure that r²SCAN relaxed in our DFT code, in a cell that a learned potential had quenched. A defect's structure is a minimum from a search about one site. It needn't be the lowest there, nor its charge the stable one. The cell has one defect for about 100 O, and a uniform background cancels any charge. Its O are matched to the perfect film's by the least movement, which also names any vacant site, and a distance from the defect is from the nearest of that site and its H. r²SCAN and LAK are meta-GGAs, and HSE06 is a screened hybrid. A quadrupole coupling, as NMR sees it, is C_Q = eQV_zz/h, where V_zz is the largest principal value in size of the electric field gradient at the nucleus, with the atoms at rest and no spin. η is that tensor's asymmetry, from 0 to 1, and near 1 the sign of C_Q means little. Q is 2.85783 for ²H, −25.58 for ¹⁷O, 772 for ¹¹⁵In, 107 for ⁷¹Ga and 122 for ⁶⁷Zn, in mb (Pyykkö, Mol. Phys. 116, 1328, 2018), the last good to 8%. The cores are frozen, so their polarisation is left out. The atoms described are any H, any hydroxyl's O, the nearest metal to any H on metal and, where electrons are trapped, the nearby metal or pair of metals whose spheres gain most s electrons in r²SCAN. Beside an H, those must also match the metals that hold the electrons in our DFT code. If that leaves no O or no metal, the most changed one is added, which is that within 4 Å whose 1s level the defect moves most, up or down. In, Ga and Zn count as bonded to O within 2.65, 2.35 and 2.5 Å, and to H within 2.45, 2.2 and 2.25, and H to O within 1.3.", "film's_making": "The film is modelled by 8 cubic, periodic and stoichiometric cells of 174 atoms, with no surface and no hydrogen of their own. A learned potential cooled each from a melt, at 10 K/ps from 1,900 to 700 K, at no pressure. r²SCAN relaxed the cells to zero pressure, though a cube keeps a shear stress of about 1 GPa, and aged them: it put a vacancy (neutral, and +2) or a proton at each O, or a hydride beside each metal atom, relaxed, undid that and relaxed again, and kept any form that was over 0.04 eV lower with no O–O or metal–metal bond. A wider search can still find lower ones. A sputtered or ALD film isn't made so, and its structure may differ.", "known_errors": "Against PySCF's r²SCAN with all electrons in 11 small molecules, the gradients at In, Ga and Zn were on average 10 to 12% too small with the usual potentials, and 2 to 4% with semicore ones, which free the next s and p shells. With either they were about 4% too small at O, and 3% too large at H. In four cells of amorphous InGaZnO₄, semicore potentials raised In's by 10%, Ga's by 9% and Zn's by 4%. No value here is corrected for that. In five defects' cells with the usual potentials, a cutoff of 600 eV or four k-points moved an element's in r²SCAN by under 1% on average. No larger cell was tried, and no second code has repeated a film.", "lab_check": "Against seven measured couplings of Zn, Ga and O in crystalline oxides and hydroxides, r²SCAN's median miss was 20%, which misses our bar of 15%, LAK's 20% and HSE06's 18%. r²SCAN's were 20 to 26% too small at three Ga, 43% at the one Zn, and up to 17% too large at three O. With semicore potentials, which we tried afterwards, its median miss was 18%. We found none at In or H, or in a film.", "series": "Quadrupole couplings: added H atoms in amorphous In–Ga–Zn oxide (In:Ga:Zn = 2:3:1)", "cell": {"name": "cell 5, site 133", "atoms_with_no_defect": "In24 Ga36 Zn12 O102", "side_Å": 12.95, "film's_density_g/cm³": 5.81}, "charge": "+1", "hydrogen_is": "a hydroxyl", "atoms_within_4_Å_of_the_defect_or_described_below,_by_their_numbers_in_this_cell,_xyz_in_Å": "H 174: 0.00 0.00 0.00; O 133: 0.72 0.22 0.63; O 139: -1.55 -0.17 -0.91; Ga 47: 2.45 0.15 -0.17; In 10: -2.45 0.38 0.96; O 91: -1.52 -1.19 1.94; In 16: 1.22 -1.31 2.22; O 81: 0.60 -2.73 0.79; O 105: -1.52 2.23 1.42; Zn 68: 0.33 1.89 2.38; O 74: -0.28 2.75 -1.33; Ga 30: -1.82 -1.84 -1.70; In 15: -1.68 1.47 -2.26; O 138: 2.69 -1.39 -1.20; O 127: 2.67 1.50 -1.33; O 95: 3.17 -0.44 1.43; O 106: -0.28 -2.85 -2.18; O 144: 1.45 0.57 3.29; In 5: 1.51 -3.13 -1.11; O 150: 0.81 3.36 1.26; In 2: -1.35 -3.26 1.10; Ga 39: 1.53 2.82 -1.84; Ga 46: -0.78 3.62 0.29; O 93: -0.84 0.33 -3.74; O 116: -2.80 -2.67 -0.35", "nuclei": [{"nucleus": "²H of atom 174", "is": "a hydroxyl's H", "neighbours_(and_how_many_O_each_metal_has)": "nearest O at 0.982 and 1.80 Å; its O has Ga at 1.91 Å (4 O), In at 2.25 Å (5 O), Zn at 2.45 Å (5 O)", "C_Q_MHz": {"r²SCAN": 0.237, "LAK": 0.236, "HSE06": 0.238}, "η": {"r²SCAN": 0.07, "LAK": 0.07, "HSE06": 0.07}}, {"nucleus": "¹⁷O of atom 133", "is": "a hydroxyl's O", "neighbours_(and_how_many_O_each_metal_has)": "Ga at 1.91 Å (4 O), In at 2.25 Å (5 O), Zn at 2.45 Å (5 O); H at 0.982 Å", "from_the_defect_Å": 0.98, "in_the_perfect_film": "Ga at 1.89 Å (4 O), Zn at 2.11 Å (5 O), In at 2.19 Å (6 O), In at 2.43 Å (5 O)", "moved_from_there_Å": 0.39, "in_the_perfect_film_in_r²SCAN": {"C_Q_MHz": -3.65, "η": 0.86}, "C_Q_MHz": {"r²SCAN": -5.34, "LAK": -5.53, "HSE06": -5.4}, "η": {"r²SCAN": 0.79, "LAK": 0.72, "HSE06": 0.79}}, {"nucleus": "⁶⁷Zn of atom 68", "is": "the most changed metal within 4 Å", "neighbours": "O at 1.91, 1.95, 2.10, 2.11 and 2.45 Å; nearest metal Ga at 2.93 Å", "from_the_defect_Å": 3.05, "in_the_perfect_film": "O at 1.92, 1.98, 2.11, 2.11 and 2.23 Å; nearest metal Ga at 2.92 Å", "moved_from_there_Å": 0.11, "in_the_perfect_film_in_r²SCAN": {"C_Q_MHz": 22.1, "η": 0.85}, "C_Q_MHz": {"r²SCAN": -24.8, "LAK": -25.3, "HSE06": -25.9}, "η": {"r²SCAN": 0.67, "LAK": 0.68, "HSE06": 0.64}}], "other_atoms_within_4_Å": {"columns": "the atom (and its neighbours), its distance from the defect in Å, C_Q in MHz in the perfect film in r²SCAN, the same here in r²SCAN, LAK and HSE06, and η here in r²SCAN", "rows": ["O 139 (In2Ga) 1.80 5.36 3.90 -3.71 4.10 0.98", "Ga 47 (4 O) 2.46 21.1 -25.1 -25.2 -26.2 0.66", "In 10 (5 O) 2.66 246 -172 -170 -183 0.91", "O 91 (In2Ga) 2.74 4.11 -3.47 -3.22 -3.66 0.77", "In 16 (5 O, was 6 O) 2.85 263 281 278 296 0.45", "O 81 (In3) 2.91 4.07 4.75 4.42 5.00 0.36", "O 105 (In2GaZn) 3.05 4.54 3.12 2.98 3.26 0.70", "O 74 (InGa2) 3.07 5.94 6.17 5.75 6.41 0.33", "Ga 30 (4 O) 3.10 11.2 -10.3 -10.2 -10.7 0.63", "In 15 (5 O) 3.17 180 185 184 195 0.32", "O 138 (InGaZn) 3.26 4.84 4.46 4.08 4.68 0.41", "O 127 (Ga2) 3.34 -4.80 -5.36 -5.04 -5.60 0.65", "O 95 (InGa2Zn) 3.50 -3.23 -3.18 -3.03 -3.24 0.19", "O 106 (In3Ga) 3.60 -2.95 -3.40 -3.18 -3.55 0.84", "O 144 (InGa2Zn) 3.64 -1.00 -1.38 -1.35 -1.48 0.95", "In 5 (5 O) 3.65 -207 -236 -233 -247 0.32", "O 150 (InGaZn) 3.68 4.64 4.81 4.46 5.01 0.44", "In 2 (6 O) 3.70 162 -138 -137 -147 0.56", "Ga 39 (4 O) 3.70 -15.2 -13.5 -13.5 -14.2 0.25", "Ga 46 (5 O, was 4 O) 3.72 -13.4 10.7 10.9 11.0 0.84", "O 93 (In2Ga) 3.84 5.29 5.06 4.65 5.32 0.22", "O 116 (InGa2) 3.88 4.37 4.15 3.88 4.27 0.77"]}, "run_times": ["r²SCAN ground state, with core levels and field gradients, in VASP, 2 runs (174 to 175 atoms): 768 to 774 s each on 16 vCPUs (AMD EPYC, Intel Xeon).", "LAK ground state, with core levels and field gradients, in VASP (175 atoms): 870 s on 16 vCPUs (AMD EPYC).", "HSE06 ground state, with core levels and field gradients, in VASP (175 atoms): 3,451 s on 16 vCPUs (AMD EPYC)."]}